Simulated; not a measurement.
{"formula": "HfZrO4", "space_group": "P-4m2", "property": "point defect", "of": {"defect": "Zr on Hf's site"}, "method": {"name": "r²SCAN supercell at one k-point, searched from several starting structures in PBEsol, corrected for its size, and set against HSE06's band edges", "program": "VASP 6.6.1, with our DFT code for the band edges and the permittivity, and pydefect 0.10.1 for the correction", "known_error": "This sort of defect wasn't checked systematically, but donors' levels deeper than 0.1 eV were 0.4 eV from measured ones on average, and anion vacancies' 0.6 eV; formation energies were 0.5 eV off for Schottky and Frenkel pairs, nearly all in halides, and a like calculation of neutral oxygen vacancies was 0.8 eV off."}, "notes": ["Charges from +2 to −2 were calculated, in a supercell of 60 atoms whose images lie 9.6 Å apart. There, at one mean-value k-point, away from Γ, VASP relaxed 15 defect structures with PBEsol, and then, with r²SCAN, the best at each charge that the defect held. A relaxation stops, often at its first step in the second functional, once it is predicted to gain under 4 meV more in the first or 8 meV in the second, and that gain is counted. One that runs out of steps may have up to 50 meV left. The size correction (after Kumagai and Oba) uses a static permittivity of 17 to 104 by axis.", "An electron that might trap itself beside it wasn't sought. This Zr has no valence electron left to give once the defect's charge is 0, so at +2 the further holes are on the host's atoms, some of which may have formed a new bond. Only the nearest neighbours are listed, so longer bonds may be left out.", "The remaining notes are on the crystal's structure and ground state.", "The gap in r²SCAN is typically 20 to 30% too narrow, by our tests."], "caution": "Some of these results are doubtful; see the notes after them.", "values": {"stable_charges": null, "transition_levels": null}, "structure": {"cell": {"a": 3.589, "c": 5.215}, "sites": [["Hf", "1a", 0, 0, 0], ["Zr", "1c", 0.5, 0.5, 0.5], ["O", "2g", 0, 0.5, 0.1951], ["O", "2g", 0, 0.5, 0.6979]], "relaxed_in": "r²SCAN", "starting_structure": "an ordered model of a disordered alloy, made by putting other elements into a structure from the Materials Project or the Crystallography Open Database and relaxing it with the learned potential PET-OMat"}, "ground_state": {"method": "r²SCAN", "program": "our DFT code", "energy_above_hull_meV_per_atom": 38, "magnetic_order": "none"}, "notes_on_the_results": {"notes": ["The band edges are HSE06's, by our DFT code, 6.0 eV apart. Aligned by the mean electrostatic potential, HSE06's valence-band top lies 0.69 eV below r²SCAN's, and its conduction-band bottom 0.43 eV above r²SCAN's, whose gap is 4.84 eV with the supercell's settings. These values leave out spin–orbit coupling, which hardly changes the ground state's gap. Unless it is said below, a deep level stays put while those edges move, so its depth changes by that edge's shift.", "The defect's levels aren't settled, since at a charge of −2 the whole cell rearranged. Started from the same rearrangement, the perfect supercell gains nothing that matters in PBEsol, so the rearrangement is the defect's own, and reaches too far for this cell.", "The study goes on without counting those runs of the defect, so none of the numbers below is settled. That leaves no calculated state at a charge of −2, though one there may be stable. It may lie far lower, so any formation energy below may be far too high, and any charge beyond those that were calculated is a guess. As the Fermi level rises through the gap, the defect's charge goes from +2 to 0. (+2/0) lies 1.20 eV above the valence-band top and 4.76 eV below the conduction-band bottom. It takes more than one electron at once (negative U), and there the charge +1 lies 0.54 eV higher with its hole self-trapped (and its self-interaction taken out).", "At a charge of 0, it has 8 O at 2.07 to 2.40 Å, where Hf had 8 O at 2.06 to 2.39 Å. At a charge of +2, it has 7 O at 2.02 to 2.29 Å, where Hf had 8 O at 2.06 to 2.39 Å (of which 1 O is now 2.63 Å away), and lies 0.3 Å off the site, and one O atom has moved 1.2 Å off its site.", "Formation energy, not settled: 0.11 eV with the Fermi level in mid-gap (−2.28 eV at the valence-band top and 0.11 eV at the conduction-band bottom), under the conditions of growth that favour the defect most, with chemical potentials, counted from the elements at 0 K, of −0.39 eV for Zr and −0.57 eV for Hf, in equilibrium with solid ZrO₂ from the Materials Project. Where the energy is below zero, the defect would form until it had moved the Fermi level. These energies put the crystal 38 meV per atom above its competing phases of other formulas, so it is taken as level with them, which narrows the chemical potentials' range or fixes them.", "At a charge of −2 at least one starting structure didn't settle, or rearranged the whole cell, and is left out. Where Zr has a partly filled d or f shell, its levels are less sure, since r²SCAN misplaces such a shell.", "These further numbers aren't settled. A state at a charge of −2 isn't counted, since the whole cell rearranged. If it is counted, then by r²SCAN's own states, at +2, +1, 0 and −2, without the trapped one, (0/−2) lies 0.67 eV below the conduction-band bottom. The distortion that traps the hole costs 1.66 eV, so that its light would peak at 3.64 eV."]}, "run_times": {"this_property": ["Our DFT code, r²SCAN single point (6 atoms, 150 k-points): 4 s on 4 vCPUs (AMD EPYC).", "Our DFT code, HSE06 single point with band energies (6 atoms, 72 k-points, bands at 2 k-points): 11 s on 16 vCPUs (AMD EPYC).", "Our DFT code, r²SCAN single point with band energies (6 atoms, 256 k-points, bands at 4 k-points): 5 s on 4 vCPUs (AMD EPYC).", "Our DFT code, r²SCAN DFPT Γ-point phonons, permittivity and Born charges with their ground state (6 atoms, 150 k-points, further k-points of its own for the field's response): 18 s on 4 vCPUs (AMD EPYC).", "pydefect, finite-size charge corrections, 21 runs: 2 to 5 s each on 4 vCPUs (AMD EPYC), summing to 50 s.", "Its runs, timed or not, include those on the perfect crystal, and any on an element, but not those behind its hull of competing phases."]}}